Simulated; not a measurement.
{"formula": "KScP2S6", "space_group": "Fdd2", "property": "spin–orbit splittings at the band edges", "method": {"name": "r²SCAN with spin–orbit coupling", "program": "dft", "known_error": "In our tests on 11 semiconductors with no atom heavier than tellurium, r²SCAN's split-off energies were typically 5% under the measured ones (in Carrier and Wei, arXiv:cond-mat/0403409), while its gaps are usually too narrow, and its spin splittings have had only one test against measurement (Sakano et al., arXiv:1205.3005)."}, "notes": ["The bands, and so the gap, were made self-consistent with spin–orbit coupling, with no atom moved.", "Coordinates of k are in the reciprocal axes of the conventional cell.", "The remaining notes are on the crystal's structure and ground state.", "The gap in r²SCAN+rVV10 is typically 20 to 30% too narrow, by our tests."], "structure": {"cell": {"a": 8.924, "b": 11.044, "c": 22.148}, "sites": [["K", "8a", 0, 0, 0], ["Sc", "8a", 0, 0, 0.3417], ["P", "16b", 0.1023, 0.439, 0.6791], ["S", "16b", 0.0097, 0.2337, 0.3601], ["S", "16b", 0.0303, 0.2668, 0.6665], ["S", "16b", 0.0482, 0.2183, 0.5104]], "relaxed_in": "r²SCAN+rVV10", "starting_structure": "a guess, made by putting other elements into another crystal's structure, and relaxing or resizing it with learned potentials"}, "values": {"r²SCAN_gap_without_the_coupling_eV": 2.98, "r²SCAN_gap_with_the_coupling_eV": 2.98, "valence_top_at": "near k = (0.39, 0.4, 0.03)", "conduction_bottom_at": "near k = (0.64, 0.03, 0.03)", "valence_spin_splitting_meV": 6, "conduction_spin_splitting_meV": 5}, "ground_state": {"method": "r²SCAN+rVV10", "program": "dft", "energy_above_hull_meV_per_atom": 0, "magnetic_order": "none"}, "notes_on_the_results": {"notes": ["Without the coupling, neither edge is a threefold level that lies clear of the other bands, so no split-off energy is given.", "Spins at the valence edge: the band's two branches lie 5.7 meV apart. The edge lies 0.165 Å⁻¹ from the zone-boundary point k = (0.5, 0.5, 0.5), where time reversal makes them meet, and 25 meV higher than the band there. That is more than the splitting, so the edge has been moved by something else, and no linear coefficient describes it.", "Spins at the conduction edge: the band's two branches lie 5.3 meV apart. The edge is a valley away from the k-points at which time reversal makes them meet, so it has no linear coefficient."]}, "run_times": {"this_property": ["r²SCAN single point (20 atoms, 25 k-points): 17 s on 4 vCPUs (Intel Xeon).", "r²SCAN single point (20 atoms, 96 k-points): 6 s on 16 vCPUs (AMD EPYC).", "r²SCAN single point with band energies, 2 runs (20 atoms, 25 k-points): 6 s (bands at 30 k-points) and 9 s (bands at 29 k-points) on 16 vCPUs (AMD EPYC).", "r²SCAN+SOC single point with band energies (20 atoms, 25 k-points, with a search for the band edges over many further k-points): 43 s on 16 vCPUs (AMD EPYC).", "Together these used 18 vCPU-minutes."]}}